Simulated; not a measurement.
{"material": "amorphous SiO₂/largely crystalline HfO₂ with an oxide layer of 75% V and 25% W", "family": "dipole layers between amorphous silica and largely crystalline hafnia", "design": {"dopant": "W", "codopant": "V", "share": 75}, "added_cations_1e14_per_cm2": {"V": 5.44, "W": 1.81}, "method": "Learned potentials made this structure. NEP89 quenched the two films, and PET-MAD relaxed them, and then, with every mass set to 25 u, melted the middle of the stack at 5000 K, held it at 3200 K for 4.5 ps, cooled it to 1400 K in 9 ps and then to 100 K, and relaxed it. r²SCAN at 500 eV (PAW, Γ point, dipole correction) then relaxed it for up to 12 steps, towards 0.12 eV/Å. Atoms tagged 0 stayed where the potentials put them, and those tagged 2 moved as one body. The undoped stacks' and crystalline oxides' values were calculated beforehand in the DFT code, with the same PAW files. A threshold shift is the vacuum step of a blank, which is the same stack with a layer of HfO₂, less this stack's.", "check_against_measurements": "This method missed its check: for six elements, differences between mean shifts were 0.32 V off, where 0.25 was allowed and predicting no change gives 0.44. That supports a large change's direction, and not its size. The other quantities are unchecked. No measured shift was compared for V. No measured shift was compared for W.", "limits": "There is no silicon channel, gate metal or fixed charge, and the layer was put at the interface by hand. The potentials have no explicit long-range electrostatics. PET-MAD's energies favour large dipoles more than r²SCAN's do, so it probably exaggerates differences between layers. The slab's free faces can set its gap. The melt's height is fixed by an assumed volume for each oxide, which the added thickness mostly repeats.", "note": "This is one small glass. Its step scatters from glass to glass by 0.6 to 1.2 V, depending on the layer, so only the mean of many is a prediction. A state's shares are as the DFT code divides it among the atoms, and another division would give other shares.", "zero_of_the_shifts": "The blank only adds HfO₂ to HfO₂, which should shift nothing, yet its vacuum step lies 0.26 ± 0.05 V from that of the stack with no layer, for an unknown cause. So the zero of these shifts is unsure by about that much, and those from the blank were mostly more negative than the measured ones. This layer's mean shift is negative from the blank and positive from the stack with no layer, so the calculation doesn't show which way it moves a threshold.", "threshold_shift_of_all_cells_V": {"mean": -0.19, "standard_error": 0.072, "cells": 119, "mean_from_the_stack_with_no_layer": 0.081}, "r2SCAN": {"vacuum_step_hafnia_less_silica_eV": -0.18, "slab_gap_eV": 1.316, "highest_filled_state_shares": {"O": 0.95, "Si": 0.0, "Hf": 0.04, "V": 0.0, "W": 0.0}, "lowest_empty_state_shares": {"O": 0.23, "Si": 0.0, "Hf": 0.0, "V": 0.76, "W": 0.0}, "threshold_shift_V": -1.447, "largest_force_left_eV_per_angstrom": 0.088, "dopants": {"V": {"effective_coordination_number": 3.79, "oxygen_bond_angstrom": 1.71, "share_of_its_oxygens_on_Si": 0.26, "share_of_its_oxygens_on_Hf": 0.16}, "W": {"effective_coordination_number": 4.22, "oxygen_bond_angstrom": 1.822, "share_of_its_oxygens_on_Si": 0.11, "share_of_its_oxygens_on_Hf": 0.67}}, "Si_O_Si_bridges": 45, "oxygens_on_one_Si": 6, "O_O_bonds": 0}, "structure_from_the_learned_potentials": {"cell_angstrom": [10.5, 10.5, 30.0], "elements": "O O O Si O Si Si Si O O O O O O Si O Si Si O O O O O O Si O Si O O Si Si Si O Si O O O Si Si O O O O O O O O Si O O O Si O Si O O O O O O Si O Si O Si O Si O Si O Si O O O O O O O Hf O O O O O O Hf Hf Hf O Hf O Hf O O Hf O O O O O O O O O O Hf O O Hf O O O O Hf O Hf Hf O O O O Hf O Hf O O Hf O O O Hf Hf O O Hf Hf Hf Hf O Hf Hf O O Hf O O O O O O O V O V O O V O O O O O O O W O W O V O V V O", "tags": "10100011111111100111100011000101010111110011101110101110000000100111000011211211212212221111122212121121122211221111222221211221111121222221222111111111111111111111111111111", "positions_angstrom": [[6.309, 6.947, 11.334], [4.009, 0.845, 5.704], [1.53, 1.972, 12.046], [4.506, 9.771, 5.819], [3.148, 3.468, 6.172], [2.521, 4.906, 6.768], [3.288, 4.758, 9.662], [9.109, 2.994, 9.258], [6.495, 0.995, 11.987], [9.656, 5.968, 11.566], [9.889, 3.425, 12.462], [9.796, 0.712, 12.319], [2.155, 5.609, 10.401], [9.841, 8.495, 12.89], [5.34, 2.102, 12.044], [4.399, 2.02, 8.064], [7.486, 9.611, 6.011], [3.894, 2.02, 9.598], [3.992, 1.426, 12.631], [3.156, 0.723, 10.287], [7.948, 9.529, 11.607], [7.993, 0.663, 5.869], [10.472, 0.589, 6.254], [8.596, 8.468, 5.596], [6.433, 9.986, 11.381], [7.312, 7.497, 13.697], [9.773, 7.464, 6.152], [3.448, 8.718, 5.108], [9.188, 4.302, 8.282], [2.682, 0.878, 11.855], [3.411, 1.947, 6.767], [10.239, 7.478, 11.699], [0.634, 7.739, 5.263], [10.452, 2.084, 11.752], [2.069, 1.305, 7.425], [2.195, 10.018, 12.611], [8.423, 10.139, 14.291], [8.995, 9.878, 12.801], [5.955, 7.596, 12.794], [8.26, 3.765, 10.488], [2.666, 6.396, 6.06], [0.243, 10.16, 8.65], [9.854, 8.218, 10.298], [2.843, 3.23, 9.804], [5.98, 2.544, 19.426], [9.349, 5.873, 6.08], [5.936, 9.809, 9.828], [2.296, 7.209, 10.605], [1.72, 8.017, 9.334], [8.902, 1.745, 8.148], [5.165, 2.474, 10.488], [9.834, 4.478, 6.793], [4.771, 5.214, 10.155], [8.888, 4.542, 11.818], [10.288, 2.3, 10.143], [1.863, 9.152, 6.948], [10.144, 7.732, 7.729], [6.03, 9.548, 5.238], [9.42, 3.087, 5.988], [0.948, 4.583, 6.942], [9.185, 1.55, 6.548], [3.348, 5.159, 8.125], [5.185, 6.779, 10.19], [7.209, 9.273, 7.574], [2.166, 7.961, 5.834], [4.812, 6.762, 13.568], [0.223, 8.552, 8.992], [7.774, 4.947, 12.928], [1.078, 0.036, 7.31], [4.611, 9.432, 7.417], [5.838, 8.989, 8.372], [5.655, 7.423, 8.76], [3.473, 2.597, 19.205], [5.416, 9.475, 19.312], [1.596, 4.3, 24.84], [5.757, 0.741, 21.242], [7.475, 6.567, 16.297], [4.035, 0.791, 24.889], [9.113, 0.417, 18.758], [8.841, 2.343, 19.338], [1.631, 2.553, 22.883], [9.69, 0.487, 16.709], [1.595, 0.8, 24.836], [6.848, 7.794, 24.84], [0.588, 0.893, 21.29], [5.473, 4.294, 23.366], [0.224, 4.297, 23.364], [8.141, 6.043, 24.464], [0.454, 4.253, 21.238], [7.384, 2.364, 20.796], [8.246, 4.277, 20.848], [1.902, 5.974, 20.732], [8.215, 0.474, 20.717], [4.038, 4.293, 24.89], [5.472, 0.792, 23.367], [9.286, 0.796, 24.892], [2.177, 6.708, 15.787], [1.633, 9.545, 22.882], [8.433, 6.13, 19.079], [9.288, 4.295, 24.89], [0.056, 7.698, 17.447], [0.439, 7.811, 21.216], [9.604, 2.548, 23.074], [0.808, 2.956, 19.047], [8.21, 9.083, 18.984], [8.139, 9.543, 24.465], [9.609, 9.548, 23.076], [4.356, 2.543, 23.076], [6.993, 9.36, 20.702], [2.989, 4.257, 21.0], [6.883, 6.045, 22.881], [9.607, 6.045, 23.071], [8.498, 4.253, 17.559], [4.553, 4.234, 19.535], [8.271, 7.735, 21.082], [9.808, 4.189, 19.427], [8.138, 2.545, 24.467], [4.358, 9.542, 23.074], [6.884, 9.539, 22.883], [6.847, 4.297, 24.837], [1.597, 7.794, 24.834], [4.694, 0.947, 19.47], [1.634, 6.042, 22.878], [9.732, 7.758, 19.529], [6.044, 6.379, 19.118], [4.358, 6.043, 23.074], [0.222, 0.798, 23.366], [1.155, 9.243, 15.425], [2.984, 0.509, 20.437], [5.68, 4.494, 21.197], [1.559, 9.653, 20.804], [1.853, 2.539, 20.63], [9.289, 7.793, 24.886], [0.464, 5.99, 19.349], [0.224, 7.794, 23.362], [5.476, 7.792, 23.367], [2.888, 6.042, 24.462], [2.888, 2.544, 24.465], [4.037, 7.792, 24.89], [7.154, 6.04, 20.844], [2.889, 9.541, 24.464], [6.881, 2.543, 22.884], [6.844, 0.794, 24.837], [4.383, 7.716, 19.412], [3.858, 7.595, 10.71], [6.039, 0.082, 15.354], [4.33, 0.479, 17.458], [3.935, 4.837, 14.942], [9.457, 6.057, 14.617], [5.594, 3.335, 13.055], [3.55, 8.564, 14.621], [3.867, 6.674, 15.151], [5.527, 9.128, 12.442], [2.411, 9.704, 14.352], [3.416, 5.92, 19.199], [3.086, 0.626, 15.03], [4.653, 0.826, 15.891], [8.014, 2.254, 15.303], [0.21, 9.635, 19.29], [4.765, 7.001, 16.41], [1.362, 7.451, 11.89], [2.701, 8.416, 17.905], [5.008, 2.521, 15.789], [7.348, 0.652, 17.563], [7.213, 5.467, 17.668], [2.9, 7.955, 20.696], [8.084, 0.655, 15.874], [6.671, 4.622, 15.15], [7.909, 5.98, 14.397], [5.69, 4.49, 17.651], [5.304, 3.84, 14.709], [1.518, 8.022, 16.779], [5.624, 7.693, 21.204]]}, "structure_after_r2SCAN": {"cell_angstrom": [10.5, 10.5, 30.0], "elements": "O O O Si O Si Si Si O O O O O O Si O Si Si O O O O O O Si O Si O O Si Si Si O Si O O O Si Si O O O O O O O O Si O O O Si O Si O O O O O O Si O Si O Si O Si O Si O Si O O O O O O O Hf O O O O O O Hf Hf Hf O Hf O Hf O O Hf O O O O O O O O O O Hf O O Hf O O O O Hf O Hf Hf O O O O Hf O Hf O O Hf O O O Hf Hf O O Hf Hf Hf Hf O Hf Hf O O Hf O O O O O O O V O V O O V O O O O O O O W O W O V O V V O", "tags": "10100011111111100111100011000101010111110011101110101110000000100111000011211211212212221111122212121121122211221111222221211221111121222221222111111111111111111111111111111", "positions_angstrom": [[6.36, 6.898, 11.291], [4.009, 0.845, 5.704], [1.549, 1.953, 12.034], [4.506, 9.771, 5.819], [3.148, 3.468, 6.172], [2.521, 4.906, 6.768], [3.307, 4.745, 9.659], [9.12, 2.993, 9.257], [6.517, 0.917, 11.993], [9.676, 5.9, 11.562], [9.883, 3.363, 12.467], [9.824, 0.654, 12.216], [2.166, 5.595, 10.379], [9.864, 8.444, 12.852], [5.367, 2.022, 12.021], [4.399, 2.02, 8.064], [7.486, 9.611, 6.011], [3.91, 1.999, 9.596], [4.003, 1.364, 12.589], [3.148, 0.705, 10.247], [7.975, 9.469, 11.535], [7.993, 0.663, 5.869], [10.472, 0.589, 6.254], [8.596, 8.468, 5.596], [6.452, 9.916, 11.37], [7.354, 7.443, 13.671], [9.773, 7.464, 6.152], [3.448, 8.718, 5.108], [9.188, 4.302, 8.282], [2.68, 0.84, 11.819], [3.411, 1.947, 6.767], [10.261, 7.407, 11.683], [0.634, 7.739, 5.263], [10.474, 2.055, 11.722], [2.069, 1.305, 7.425], [2.157, 9.962, 12.495], [8.451, 10.08, 14.201], [9.026, 9.826, 12.721], [5.997, 7.505, 12.768], [8.259, 3.725, 10.493], [2.666, 6.396, 6.06], [0.243, 10.16, 8.65], [9.885, 8.15, 10.281], [2.877, 3.219, 9.821], [5.765, 2.255, 19.272], [9.349, 5.873, 6.08], [5.923, 9.797, 9.822], [2.318, 7.192, 10.594], [1.748, 8.021, 9.331], [8.902, 1.745, 8.148], [5.204, 2.408, 10.469], [9.834, 4.478, 6.793], [4.796, 5.185, 10.133], [8.884, 4.49, 11.838], [10.331, 2.327, 10.116], [1.863, 9.152, 6.948], [10.144, 7.732, 7.729], [6.03, 9.548, 5.238], [9.42, 3.087, 5.988], [0.948, 4.583, 6.942], [9.185, 1.55, 6.548], [3.348, 5.159, 8.125], [5.208, 6.75, 10.178], [7.209, 9.273, 7.574], [2.166, 7.961, 5.834], [4.887, 6.601, 13.505], [0.243, 8.545, 8.989], [7.773, 4.89, 12.942], [1.078, 0.036, 7.31], [4.611, 9.432, 7.417], [5.838, 8.989, 8.372], [5.655, 7.423, 8.76], [3.252, 2.287, 19.083], [5.233, 9.194, 19.202], [1.379, 4.006, 24.718], [5.549, 0.47, 21.117], [7.401, 6.446, 16.238], [3.818, 0.497, 24.768], [8.998, 0.17, 18.742], [8.616, 2.092, 19.256], [1.414, 2.259, 22.762], [9.681, 0.329, 16.694], [1.378, 0.506, 24.715], [6.631, 7.5, 24.719], [0.358, 0.592, 21.139], [5.256, 4.0, 23.245], [0.007, 4.002, 23.243], [7.924, 5.749, 24.343], [0.253, 3.953, 21.107], [7.145, 2.114, 20.681], [8.046, 4.014, 20.746], [1.712, 5.693, 20.61], [8.004, 0.217, 20.626], [3.821, 3.999, 24.769], [5.255, 0.498, 23.246], [9.068, 0.501, 24.771], [2.121, 6.494, 15.632], [1.416, 9.25, 22.761], [8.247, 5.849, 18.961], [9.071, 4.001, 24.769], [-0.027, 7.424, 17.303], [0.241, 7.514, 21.087], [9.387, 2.253, 22.953], [0.578, 2.628, 18.927], [8.06, 8.839, 18.888], [7.922, 9.248, 24.344], [9.392, 9.254, 22.955], [4.139, 2.248, 22.956], [6.81, 9.084, 20.589], [2.781, 3.963, 20.856], [6.666, 5.751, 22.76], [9.39, 5.751, 22.95], [8.272, 4.0, 17.445], [4.33, 3.922, 19.408], [8.079, 7.453, 20.962], [9.608, 3.907, 19.332], [7.921, 2.25, 24.346], [4.14, 9.248, 22.953], [6.667, 9.245, 22.762], [6.63, 4.003, 24.716], [1.38, 7.499, 24.712], [4.489, 0.652, 19.371], [1.417, 5.747, 22.757], [9.551, 7.472, 19.408], [5.896, 6.148, 18.976], [4.141, 5.748, 22.953], [0.005, 0.504, 23.246], [1.102, 9.05, 15.305], [2.785, 0.208, 20.331], [5.484, 4.19, 21.05], [1.372, 9.355, 20.702], [1.635, 2.235, 20.507], [9.072, 7.499, 24.765], [0.282, 5.704, 19.222], [0.008, 7.5, 23.241], [5.259, 7.498, 23.246], [2.672, 5.748, 24.341], [2.67, 2.25, 24.344], [3.82, 7.498, 24.769], [6.957, 5.768, 20.735], [2.672, 9.247, 24.343], [6.664, 2.249, 22.763], [6.628, 0.499, 24.716], [4.204, 7.437, 19.308], [3.882, 7.554, 10.717], [6.054, -0.149, 15.239], [4.32, 0.245, 17.32], [3.92, 4.641, 14.817], [9.468, 6.028, 14.611], [5.646, 3.26, 13.016], [3.425, 8.31, 14.367], [3.815, 6.462, 15.013], [5.564, 9.04, 12.427], [2.349, 9.518, 14.219], [3.244, 5.646, 19.088], [3.121, 0.375, 14.914], [4.684, 0.604, 15.77], [8.018, 2.126, 15.303], [0.064, 9.317, 19.156], [4.672, 6.83, 16.287], [1.384, 7.397, 11.885], [2.59, 8.166, 17.77], [5.027, 2.31, 15.654], [7.291, 0.416, 17.465], [7.02, 5.243, 17.532], [2.703, 7.67, 20.57], [8.105, 0.511, 15.828], [6.69, 4.492, 15.148], [7.916, 5.938, 14.419], [5.484, 4.277, 17.508], [5.336, 3.692, 14.678], [1.42, 7.788, 16.631], [5.424, 7.401, 21.083]]}, "run_times": ["melt and quench of 2 cells with the learned potential PET-MAD, 64 runs (173 atoms): 3,516 to 6,441 s each on 4 vCPUs (AMD EPYC).", "r²SCAN relaxation, 128 runs (173 atoms): 107 to 1,546 s each on 16 vCPUs (AMD EPYC, Intel Xeon).", "HSE06 single point, 4 runs (173 atoms): 647 to 3,188 s each on 16 vCPUs (AMD EPYC, Intel Xeon)."]}